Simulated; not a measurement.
{"step": "O2* → 2 O*", "face": "ε-TaN(10-11)", "about": "Part of a network of reactions for the thermal atomic layer deposition of TaN on itself. The slab was cut from the crystal at rev-vdW-DF2's lattice (a = 5.210, c = 2.913 Å), and is 9.2 Å thick, with its lowest 58% of atoms held and N outermost. In rev-vdW-DF2 it had the lowest surface energy of 12 endings with the film's own formula, of 4 low-index faces that aren't polar, each in its smallest cell. In rev-vdW-DF2's tests of this slab with Cl, CO and an adatom, a finer k-mesh than the energies' moved an energy of adsorption by up to 0.02 eV (0.7%), a wider cell (where the site was the same) by 0.006 eV (0.3%), and more held layers by 0.03 eV (1.1%), where the percentages are of those energies' mean size. Vibrations are taken on a rigid slab, so by the reduced mass the stretch of a bond to one of its N, other than H's, can be a quarter or more too low. The film is taken to be this form of the crystal, though it may grow in another, or be amorphous.", "method": "Plane-wave PAW DFT in our DFT code. rev-vdW-DF2 made the structures and vibrations, from starts that learned potentials proposed, and r²SCAN+rVV10, optB88-vdW and RPBE are single points on those structures. optB88-vdW is close kin to rev-vdW-DF2, so their agreement shows little, and RPBE has no dispersion, so it binds large fragments too weakly. A star marks what is adsorbed. Each fragment is alone in its cell on a clean face, where a film that grows is crowded and rough. Energies are electronic, with no zero-point energy unless they say so. The slab is Ta48N48, with its lowest 56 atoms held, in a cell of 1.12 nm² by 25 Å, with a dipole correction. Its k-mesh is 2×2 shifted for structures and 3×3 shifted for energies, which are extrapolated from a Gaussian smearing of 0.2 eV. Each energy had a search for lower electronic states. rev-vdW-DF2's also tested for a magnet, and the other methods have spin only where it found one. Wavenumbers are with the slab held still, so by the reduced mass the stretch of a bond to one of its atoms is too low, by up to about half where that atom is much the lighter. Reactants and products are each at their lowest found, and apart, from runs that aren't among those timed here. For a metal complex that any cycle doses, a whole silane, H2, O2, O3 and N2O, that is only among the forms in which it lands from the gas. Free molecules and solids were relaxed in rev-vdW-DF2 too, in cells and meshes of their own, and each method has one cutoff for them and the slab. Atoms count as bonded within 1.22 times the sum of their covalent radii plus 0.1 Å, and hollows of different stacking aren't told apart.", "search": "The learned potential PET-MAD began 18 scans and 40 guesses with the bonds half made, and refined the lowest, which it also tried at 24 other places. Another learned potential climbed from 32 copies of the lowest tops. DFT tried 3 of the lowest paths, and a lower one may exist. Moves between sites and conformers are taken to be faster than the step. One calculator jumped between all these structures, which is the likely cause of any warning on its trajectory's energy.", "known_errors": ["Against 15 barriers of small molecules on Ru, Rh, Ir and NiAl, derived from measurements (three are those of functionals that match molecular beams, one of them RPBE), the mean absolute error was 0.41 eV (46% of the mean size) in rev-vdW-DF2, 0.50 (55%) in r²SCAN+rVV10, 0.35 (39%) in optB88-vdW and 0.16 (18%) in RPBE. On average rev-vdW-DF2 put the 7 from the gas 0.56 eV (77%) too low, the 5 splittings on the surface 0.29 eV (31%) too low and the 3 recombinations 0.28 eV (22%) too high. In rev-vdW-DF2, 29 differences between them of over 0.2 eV (0.87 on average) were 58% off, and 86% had the right sign. So rev-vdW-DF2 missed our pass mark (0.2 eV and 25%, with differences under 50% off and 85% right in sign). RPBE met it. Trends between faces are barely tested. No measured case had a halogen, a precursor or a large ligand, or was on Mo or a silicide.", "A random 162 steps were searched again on PET-MAD alone, about three times as hard and from another seed. In rev-vdW-DF2 its top was over 0.1 eV lower (about 14% of a typical barrier) in 24, and that much higher in 11. Only 10 of the lower ones were converged saddles that lead to the products, and those were at most 0.5 eV lower.", "As a test of the program alone, VASP made r²SCAN+rVV10 single points on the same structures for 1099 steps of smaller fragments without spin. Its barriers differed from our DFT code's by a mean 0.004 eV (0.6% of their mean size), and by at most 0.03."], "outcome": "On the lowest proposed path DFT found no saddle, and its start relaxed straight to the products. The top is no stationary point: DFT relaxed it with its reacting coordinates held where PET-MAD's path was highest, and with springs on any other bond within the adsorbate that was about to part.", "in_rev-vdW-DF2": {"apart": {"O*": "O to 2 Ta"}, "along_the_path": {"top": {"eV_against_the_top_on_the_structures_mesh": 0.0, "parting_O1–O2_Å": 1.63, "bonded": "O to 1 Ta; O to 2 Ta"}, "after": {"eV_against_the_top_on_the_structures_mesh": -3.0, "parting_O1–O2_Å": 2.58, "bonded": "O to 2 Ta; O to 3 Ta"}}, "at_the_top": {"bonds_to_the_slab_Å": {"O1–Ta(s)": [1.92], "O2–Ta(s)": [2.0, 2.05]}, "own_bonds_Å": {"O1–O2": 1.63}, "bader_charge_e": -1.64, "bader_charges_e": {"O1": -0.8, "O2": -0.84}, "work_function_eV": {"clean": 4.28, "with_it": 4.51}, "d_band_centre_of_the_bonded_atoms_when_clean_eV": 0.94, "largest_move_of_a_slab_atom_Å": 0.17, "wavenumbers_cm-1": "563i 241i 238 386 490 524", "structure_Å": "O1 0.00 0.00 0.54; O2 1.25 1.04 0.45; Ta(s) -1.44 0.01 -0.73; Ta(s) 2.03 0.09 -1.19; Ta(s) 0.74 2.71 -0.51"}}, "notes": ["O2* has no energy, as it relaxed to 2 O*."], "doubts": ["Some of these results are doubtful; see the notes after them."], "notes_on_the_results": {"doubts": ["On PET-MAD the molecule broke as it landed in 26 of 40 tries, so it probably also has a faster way to split than this one."]}, "run_times": ["a search for a fragment's poses with the learned potential PET-MAD (98 atoms): 235 s on 16 vCPUs (AMD EPYC).", "a search for a step's saddles with the learned potential PET-MAD (98 atoms): 1,247 s on 16 vCPUs (AMD EPYC).", "rev-vdW-DF2 search for a saddle and its ends in our DFT code, with the learned potential PET-MAD choosing the steps, 3 runs (98 atoms): 488 to 2,676 s each on 16 vCPUs (AMD EPYC, Intel Xeon).", "rev-vdW-DF2 relaxation of a slab in our DFT code (96 atoms): 72 s on 16 vCPUs (AMD EPYC).", "rev-vdW-DF2 single point on a slab in our DFT code, with a search for lower electronic states, 3 runs (96 to 98 atoms): 51 to 1,028 s each on 16 vCPUs (AMD EPYC, Intel Xeon).", "r²SCAN+rVV10 single point on a slab in our DFT code, with a search for lower electronic states, 2 runs (96 to 98 atoms): 514 to 635 s each on 16 vCPUs (AMD EPYC, Intel Xeon).", "optB88-vdW single point on a slab in our DFT code, with a search for lower electronic states, 2 runs (96 to 98 atoms): 78 to 121 s each on 16 vCPUs (AMD EPYC, Intel Xeon).", "RPBE single point on a slab in our DFT code, with a search for lower electronic states, 2 runs (96 to 98 atoms): 109 to 153 s each on 16 vCPUs (Intel Xeon).", "searches for saddles and their ends with a learned potential, and not DFT (98 atoms): 33 s on one shared H100.", "rev-vdW-DF2 relaxation of a held top in our DFT code, with the learned potential PET-MAD choosing the steps (98 atoms): 377 s on 16 vCPUs (AMD EPYC).", "rev-vdW-DF2 force constants of an adsorbate by finite differences in our DFT code (98 atoms): 378 s on 16 vCPUs (Intel Xeon)."]}